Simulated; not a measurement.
{"material": "amorphous SiO₂/largely crystalline HfO₂ with an oxide layer of 50% La and 50% Th", "family": "dipole layers between amorphous silica and largely crystalline hafnia", "design": {"dopant": "Th", "codopant": "La", "share": 50}, "added_cations_1e14_per_cm2": {"La": 3.63, "Th": 3.63}, "method": "Learned potentials made this structure. NEP89 quenched the two films, and PET-MAD relaxed them, and then, with every mass set to 25 u, melted the middle of the stack at 5000 K, held it at 3200 K for 4.5 ps, cooled it to 1400 K in 9 ps and then to 100 K, and relaxed it. r²SCAN at 500 eV (PAW, Γ point, dipole correction) then relaxed it for up to 12 steps, towards 0.12 eV/Å. Atoms tagged 0 stayed where the potentials put them, and those tagged 2 moved as one body. The undoped stacks' and crystalline oxides' values were calculated beforehand in the DFT code, with the same PAW files. A threshold shift is the vacuum step of a blank, which is the same stack with a layer of HfO₂, less this stack's.", "check_against_measurements": "This method missed its check: for six elements, differences between mean shifts were 0.32 V off, where 0.25 was allowed and predicting no change gives 0.44. That supports a large change's direction, and not its size. The other quantities are unchecked. No measured shift was compared for Th.", "limits": "There is no silicon channel, gate metal or fixed charge, and the layer was put at the interface by hand. The potentials have no explicit long-range electrostatics. PET-MAD's energies favour large dipoles more than r²SCAN's do, so it probably exaggerates differences between layers. The slab's free faces can set its gap. The melt's height is fixed by an assumed volume for each oxide, which the added thickness mostly repeats.", "note": "This is one small glass. Its step scatters from glass to glass by 0.6 to 1.2 V, depending on the layer, so only the mean of many is a prediction. A state's shares are as the DFT code divides it among the atoms, and another division would give other shares.", "zero_of_the_shifts": "The blank only adds HfO₂ to HfO₂, which should shift nothing, yet its vacuum step lies 0.26 ± 0.05 V from that of the stack with no layer, for an unknown cause. So the zero of these shifts is unsure by about that much, and those from the blank were mostly more negative than the measured ones.", "threshold_shift_of_all_cells_V": {"mean": -0.472, "standard_error": 0.069, "cells": 128, "mean_from_the_stack_with_no_layer": -0.207}, "r2SCAN": {"vacuum_step_hafnia_less_silica_eV": 0.562, "slab_gap_eV": 3.674, "highest_filled_state_shares": {"Si": 0.0, "O": 0.96, "Hf": 0.04, "La": 0.0, "Th": 0.0}, "lowest_empty_state_shares": {"Si": 0.22, "O": 0.72, "Hf": 0.0, "La": 0.02, "Th": 0.05}, "threshold_shift_V": -2.479, "largest_force_left_eV_per_angstrom": 0.083, "dopants": {"La": {"effective_coordination_number": 5.51, "oxygen_bond_angstrom": 2.443, "share_of_its_oxygens_on_Si": 0.05, "share_of_its_oxygens_on_Hf": 0.75}, "Th": {"effective_coordination_number": 4.85, "oxygen_bond_angstrom": 2.29, "share_of_its_oxygens_on_Si": 0.29, "share_of_its_oxygens_on_Hf": 0.47}}, "Si_O_Si_bridges": 46, "oxygens_on_one_Si": 4, "O_O_bonds": 0}, "structure_from_the_learned_potentials": {"cell_angstrom": [10.5, 10.5, 29.0], "elements": "Si Si O O Si O Si O O O O O Si O O O Si O O O O Si O O Si O O O O O Si O O O O O O Si O O Si O O O Si O O O O O O Si O Si O O O Si O Si Si O Si Si Si Si Si O Si O Si O O O O Hf O Hf O O Hf O O Hf Hf Hf O Hf Hf O Hf O O O O O O O O Hf Hf O O O Hf Hf O Hf O O O O O Hf O O Hf Hf O O O Hf O O O O O Hf O O O Hf Hf O O O O Hf Hf Hf O O O O La Th La O O O O O O O O Th O O La O O Th O La O Th", "tags": "1110110010101001010011110011100110001110111001110010000001111010000001102221222211111211211112222121222122122211211222111121112111222122112121211111111111111111111111", "positions_angstrom": [[9.05, 6.676, 11.285], [0.537, 4.36, 11.478], [9.397, 7.454, 9.893], [8.092, 8.083, 7.524], [0.215, 2.806, 8.855], [7.935, 5.512, 11.075], [3.524, 4.917, 7.55], [3.116, 3.634, 6.605], [1.997, 9.489, 10.598], [4.098, 6.416, 5.058], [4.157, 3.258, 11.193], [0.769, 2.7, 5.629], [1.679, 9.638, 12.271], [2.774, 8.664, 6.028], [2.64, 6.227, 7.191], [7.655, 1.35, 9.463], [5.498, 5.743, 5.69], [0.465, 4.1, 9.851], [1.29, 6.825, 5.102], [4.812, 10.078, 5.622], [4.308, 8.587, 10.089], [4.4, 4.629, 10.354], [1.789, 4.414, 12.448], [3.747, 0.676, 10.551], [6.309, 0.128, 5.816], [5.06, 5.32, 7.197], [5.783, 7.861, 12.257], [4.282, 6.045, 11.149], [3.369, 4.623, 9.119], [6.863, 2.955, 7.259], [2.055, 2.389, 6.585], [5.215, 2.058, 9.06], [1.647, 8.86, 17.338], [10.346, 6.828, 7.443], [1.585, 2.335, 8.143], [8.13, 5.674, 8.537], [0.746, 0.607, 12.244], [7.38, 0.719, 10.923], [6.071, 1.474, 11.542], [6.619, 6.899, 5.634], [10.154, 1.493, 11.459], [10.311, 1.586, 9.862], [7.205, 9.63, 11.067], [3.594, 10.123, 8.057], [2.75, 7.057, 5.797], [10.308, 5.805, 11.838], [6.275, 7.044, 9.768], [7.268, 9.523, 13.802], [6.418, 1.572, 5.057], [9.166, 7.465, 5.202], [0.124, 4.488, 14.85], [3.431, 10.082, 6.451], [10.021, 4.987, 5.692], [7.791, 7.989, 5.917], [2.642, 0.963, 6.087], [6.151, 4.342, 5.083], [6.517, 0.387, 7.401], [5.115, 7.433, 10.837], [0.809, 8.356, 12.728], [3.344, 9.835, 9.72], [4.779, 1.879, 10.611], [9.66, 3.036, 7.612], [7.046, 5.62, 9.726], [9.029, 7.041, 8.364], [10.364, 6.546, 5.832], [6.956, 3.012, 5.626], [6.589, 1.735, 8.287], [8.534, 3.008, 5.23], [9.867, 3.431, 6.037], [10.235, 3.012, 12.071], [7.183, 8.7, 12.436], [7.341, 9.453, 5.364], [6.036, 7.519, 23.937], [8.428, 9.268, 21.93], [3.228, 0.518, 23.884], [5.65, 4.024, 18.6], [5.707, 2.269, 22.126], [9.845, 0.515, 22.415], [6.035, 0.519, 23.937], [3.179, 9.27, 21.927], [0.386, 7.476, 18.374], [5.014, 3.846, 16.65], [1.976, 2.747, 17.943], [3.014, 2.201, 19.843], [3.548, 2.362, 16.569], [7.18, 9.268, 23.514], [1.853, 0.503, 19.44], [8.294, 2.252, 19.732], [4.594, 7.519, 22.41], [4.325, 7.556, 20.246], [3.042, 9.405, 19.81], [8.641, 1.06, 11.9], [7.142, 4.033, 20.044], [5.707, 5.768, 22.125], [3.178, 2.27, 21.928], [0.786, 0.515, 23.94], [3.178, 5.772, 21.928], [4.481, 2.09, 18.446], [8.476, 4.02, 23.889], [8.199, 5.792, 19.808], [1.932, 5.766, 23.515], [6.036, 4.02, 23.939], [0.456, 9.267, 22.127], [6.851, 5.764, 18.106], [7.181, 5.768, 23.515], [1.931, 2.266, 23.515], [9.507, 9.03, 18.081], [7.18, 2.268, 23.515], [0.786, 4.017, 23.943], [3.227, 4.018, 23.883], [7.071, 7.498, 20.012], [7.451, 0.333, 16.424], [8.428, 2.27, 21.931], [5.543, 7.538, 18.56], [1.572, 5.735, 18.209], [3.228, 7.519, 23.886], [9.844, 7.516, 22.415], [4.595, 4.02, 22.411], [9.794, 1.57, 14.987], [9.643, 4.039, 20.308], [7.292, 3.393, 14.804], [2.949, 5.826, 19.786], [0.456, 5.766, 22.128], [4.321, 5.838, 18.308], [1.851, 4.016, 20.182], [9.65, 7.492, 20.185], [0.455, 2.267, 22.13], [6.042, 0.538, 17.925], [4.35, 4.029, 20.217], [4.208, 0.52, 20.407], [0.788, 7.516, 23.94], [1.933, 9.265, 23.514], [9.844, 4.016, 22.416], [7.083, 0.512, 19.72], [8.477, 7.519, 23.89], [8.477, 0.517, 23.888], [9.575, 5.679, 18.249], [8.284, 9.275, 19.752], [4.595, 0.52, 22.412], [0.476, 4.077, 18.745], [5.706, 9.269, 22.124], [9.536, 0.509, 20.198], [8.428, 5.77, 21.93], [4.326, 9.41, 18.257], [4.889, 5.746, 15.411], [0.893, 6.582, 14.178], [8.565, 4.808, 16.071], [9.97, 7.146, 15.77], [8.484, 7.704, 12.383], [2.934, 3.524, 15.055], [5.211, 7.831, 16.412], [2.824, 7.147, 15.018], [2.799, 9.895, 13.403], [1.82, 7.682, 19.809], [5.935, 4.472, 9.796], [3.346, 9.303, 15.837], [2.076, 0.978, 15.883], [9.674, 2.578, 18.172], [0.36, 0.58, 17.614], [6.966, 2.448, 18.089], [4.758, 0.731, 16.176], [7.644, 1.39, 14.537], [6.891, 9.073, 18.124], [7.82, 8.362, 16.001], [7.15, 6.308, 15.219], [1.176, 2.601, 14.208]]}, "structure_after_r2SCAN": {"cell_angstrom": [10.5, 10.5, 29.0], "elements": "Si Si O O Si O Si O O O O O Si O O O Si O O O O Si O O Si O O O O O Si O O O O O O Si O O Si O O O Si O O O O O O Si O Si O O O Si O Si Si O Si Si Si Si Si O Si O Si O O O O Hf O Hf O O Hf O O Hf Hf Hf O Hf Hf O Hf O O O O O O O O Hf Hf O O O Hf Hf O Hf O O O O O Hf O O Hf Hf O O O Hf O O O O O Hf O O O Hf Hf O O O O Hf Hf Hf O O O O La Th La O O O O O O O O Th O O La O O Th O La O Th", "tags": "1110110010101001010011110011100110001110111001110010000001111010000001102221222211111211211112222121222122122211211222111121112111222122112121211111111111111111111111", "positions_angstrom": [[9.077, 6.789, 11.277], [0.558, 4.51, 11.308], [9.421, 7.505, 9.851], [8.092, 8.083, 7.524], [0.222, 2.853, 8.826], [7.918, 5.66, 11.095], [3.524, 4.917, 7.55], [3.116, 3.634, 6.605], [1.936, 9.65, 10.424], [4.098, 6.416, 5.058], [4.171, 3.225, 11.194], [0.769, 2.7, 5.629], [1.734, 9.785, 12.105], [2.774, 8.664, 6.028], [2.64, 6.227, 7.191], [7.715, 1.435, 9.406], [5.498, 5.743, 5.69], [0.417, 4.227, 9.695], [1.29, 6.825, 5.102], [4.812, 10.078, 5.622], [4.2, 8.513, 10.068], [4.406, 4.62, 10.395], [1.92, 4.551, 12.087], [3.92, 0.593, 10.563], [6.309, 0.128, 5.816], [5.06, 5.32, 7.197], [5.842, 7.926, 12.174], [4.336, 6.037, 11.205], [3.405, 4.642, 9.126], [6.863, 2.955, 7.259], [2.055, 2.389, 6.585], [5.222, 2.069, 9.05], [2.165, 9.399, 16.876], [10.346, 6.828, 7.443], [1.585, 2.335, 8.143], [8.13, 5.674, 8.537], [0.841, 0.756, 12.163], [7.456, 0.789, 10.855], [6.181, 1.567, 11.515], [6.619, 6.899, 5.634], [10.216, 1.622, 11.428], [10.334, 1.652, 9.83], [7.205, 9.709, 10.882], [3.594, 10.123, 8.057], [2.75, 7.057, 5.797], [10.341, 5.915, 11.777], [6.226, 7.05, 9.685], [7.259, 9.775, 13.573], [6.418, 1.572, 5.057], [9.166, 7.465, 5.202], [0.454, 4.807, 14.731], [3.431, 10.082, 6.451], [10.021, 4.987, 5.692], [7.791, 7.989, 5.917], [2.642, 0.963, 6.087], [6.151, 4.342, 5.083], [6.517, 0.387, 7.401], [5.11, 7.434, 10.796], [0.888, 8.508, 12.572], [3.364, 9.846, 9.688], [4.842, 1.875, 10.617], [9.66, 3.036, 7.612], [7.043, 5.648, 9.735], [9.029, 7.041, 8.364], [10.364, 6.546, 5.832], [6.956, 3.012, 5.626], [6.589, 1.735, 8.287], [8.534, 3.008, 5.23], [9.867, 3.431, 6.037], [10.278, 3.172, 11.942], [7.209, 8.844, 12.293], [7.341, 9.453, 5.364], [6.509, 7.996, 23.316], [8.902, 9.745, 21.309], [3.702, 0.995, 23.264], [6.078, 4.493, 18.052], [6.18, 2.746, 21.505], [10.319, 0.992, 21.794], [6.509, 0.996, 23.317], [3.652, 9.747, 21.307], [0.822, 7.915, 17.714], [5.48, 4.34, 16.063], [2.444, 3.214, 17.336], [3.466, 2.675, 19.243], [4.048, 2.861, 15.968], [7.653, 9.745, 22.894], [2.298, 0.993, 18.925], [8.761, 2.753, 19.122], [5.067, 7.996, 21.79], [4.779, 8.061, 19.631], [3.478, 9.868, 19.185], [8.722, 1.112, 11.819], [7.589, 4.486, 19.453], [6.18, 6.245, 21.504], [3.651, 2.747, 21.307], [1.26, 0.992, 23.32], [3.651, 6.249, 21.308], [4.948, 2.562, 17.841], [8.95, 4.497, 23.268], [8.681, 6.249, 19.227], [2.405, 6.243, 22.895], [6.509, 4.497, 23.318], [0.93, 9.744, 21.507], [7.296, 6.221, 17.555], [7.654, 6.245, 22.895], [2.405, 2.744, 22.895], [9.939, 9.497, 17.515], [7.654, 2.745, 22.895], [1.259, 4.494, 23.323], [3.7, 4.496, 23.263], [7.528, 7.921, 19.48], [7.956, 0.684, 16.064], [8.901, 2.747, 21.31], [6.029, 7.935, 18.022], [2.039, 6.204, 17.563], [3.701, 7.996, 23.266], [10.317, 7.993, 21.795], [5.068, 4.497, 21.79], [9.977, 2.037, 14.636], [10.112, 4.497, 19.689], [7.467, 3.759, 14.144], [3.371, 6.316, 19.189], [0.929, 6.244, 21.508], [4.772, 6.267, 17.755], [2.3, 4.505, 19.563], [10.101, 7.954, 19.567], [0.929, 2.744, 21.51], [6.458, 0.956, 17.455], [4.799, 4.469, 19.634], [4.702, 0.98, 19.759], [1.261, 7.994, 23.32], [2.406, 9.742, 22.894], [10.317, 4.493, 21.796], [7.55, 1.032, 19.15], [8.95, 7.996, 23.269], [8.951, 0.994, 23.267], [10.005, 6.108, 17.648], [8.735, 9.726, 19.189], [5.069, 0.997, 21.792], [0.952, 4.556, 18.106], [6.18, 9.746, 21.504], [10.008, 0.988, 19.535], [8.901, 6.248, 21.31], [4.78, 9.947, 17.606], [5.448, 6.205, 14.799], [1.388, 6.764, 14.014], [8.766, 4.804, 15.724], [10.732, 7.714, 15.569], [8.547, 7.919, 12.276], [3.25, 4.007, 14.541], [5.747, 8.248, 15.878], [3.362, 7.519, 14.588], [2.986, 10.038, 13.066], [2.286, 8.127, 19.198], [5.957, 4.477, 9.849], [3.813, 9.692, 15.35], [2.592, 1.382, 15.365], [10.115, 3.076, 17.551], [0.739, 0.995, 17.166], [7.443, 2.972, 17.42], [5.388, 1.32, 15.482], [7.651, 1.709, 14.238], [7.309, 9.503, 17.666], [8.354, 8.672, 15.6], [7.775, 6.635, 14.776], [1.406, 2.892, 13.99]]}, "run_times": ["melt and quench of 2 cells with the learned potential PET-MAD, 64 runs (166 atoms): 2,621 to 6,286 s each on 4 vCPUs (AMD EPYC, Intel Xeon).", "r²SCAN relaxation, 128 runs (166 atoms): 142 to 2,035 s each on 16 vCPUs (AMD EPYC, Intel Xeon).", "HSE06 single point, 4 runs (166 atoms): 445 to 639 s each on 16 vCPUs (AMD EPYC)."]}